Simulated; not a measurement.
{"formula": "VSe2", "space_group": "P-3m1", "property": "dilute substitutional solute", "of": {"solute": "Cu"}, "method": {"name": "r²SCAN+rVV10 supercell, relaxed in a fixed cell and corrected for its strain", "program": "dft", "known_error": "In pure non-magnetic metals, plain r²SCAN missed 22 measured heats of solution by 0.13 eV on average and up to 0.5, 32 changes of volume by 0.6 Å³ and up to 3.8, with transition metals' the worst, and 18 bindings with a vacancy by 0.07 eV and up to 0.2, and all three heats at saturation were 0.3 to 0.7 eV too high; no compound was checked; no magnet was checked in this functional."}, "notes": ["One atom of Cu took the place of one of V or Se in a ferromagnetic supercell of 54 atoms that repeats every 10.2 Å, and the atoms were relaxed in the fixed cell. Each of two unlike sites was calculated.", "The remaining notes are on the crystal's structure and ground state.", "Without a U, r²SCAN+rVV10 can turn an insulating sulfide or selenide with moments into a metal, as r²SCAN did GaV₄S₈ in our tests, though most such metals had no gap in HSE06 either.", "r²SCAN+rVV10 can give a metal moments that are too large, or that the real one lacks, and can choose the wrong order."], "caution": "The crystal's structure or ground state is in some doubt; see the notes after the results.", "structure": {"cell": {"a": 3.407, "c": 6.127}, "sites": [["V", "1a", 0, 0, 0], ["Se", "2d", "1/3", "2/3", 0.2498]], "relaxed_in": "r²SCAN+rVV10", "starting_structure": "a calculated one from the Materials Project"}, "values": {"replaces": "V", "heat_of_solution_from_its_element_eV": 0.39, "chemical_potential_of_the_replaced_atom_for_that_heat_from_its_element_eV": -2.55, "heat_of_solution_at_saturation_eV": 0.99, "change_of_volume_Å3_per_solute_atom": 3.8}, "ground_state": {"method": "r²SCAN+rVV10", "program": "dft", "energy_above_hull_meV_per_atom": 11, "magnetic_order": "ferromagnetic", "kind_of_order_is_decided_in_this_method": false}, "notes_on_the_results": {"notes": ["Its heat of solution on V is 0.39 eV, counted from fcc Cu (space group Fm-3m). That is for the growth of the host that favours the solute most, with a chemical potential, counted from the element at 0 K, of −2.55 eV for V, in equilibrium with solid V₅Se₈ from the Materials Project and solid V₂Se₉ from the Materials Project. The heat would be 2.01 eV on Se, in the growth that favours each. At saturation the heat on V is 0.99 eV, with chemical potentials, counted from the elements at 0 K, of −0.60 eV for Cu and −2.55 eV for V, in equilibrium with solid V₅Se₈ from the Materials Project, solid V₂Se₉ from the Materials Project and solid Cu₃VSe₄ from the Materials Project. The higher the heat at saturation, the less dissolves.", "With the Cu on V, relaxing moves the nearest atoms: 6 Se by between 0.11 Å inwards and 0.12 Å outwards. The Cu stays on the site, and as nearest neighbours has 6 Se at 2.39 to 2.61 Å. By the cell's stress and the host's bulk modulus, each atom of Cu would swell the crystal by 3.8 Å³, or 18% of a mean atom's volume. The solute is set against the supercell relaxed without it, which lies 0.11 eV under the undistorted crystal. The Cu has next to no moment. It changes the crystal's net moment by −1.54 μB.", "On Se the Cu would change the volume by −1.3 Å³, and has 3 V at 2.63 to 2.65 Å.", "No site between the atoms was calculated. Each cell was relaxed again after the Cu had been pushed 0.3 Å off its place, so that no symmetry could hold it. That lowered the cell's energy by 0.15 eV for the lone Cu on V and 0.04 eV for the lone Cu on Se, and the results above are for those forms. A lower form may still have been missed. Zero-point motion and the entropy of vibrations are left out.", "The remaining notes are on the crystal's structure and ground state.", "Another structure of this formula, one built by analogy with a form of TaSe₂, in space group R3m, lies 5 meV per atom below the crystal.", "The magnetic order is undecided, since the lowest states are too close to rank with confidence."]}, "run_times": {"this_property": ["Choice of a supercell: 4 s on 16 vCPUs (AMD EPYC).", "r²SCAN+rVV10 single point (3 atoms, 2,592 k-points, spin-polarised): 51 s on 16 vCPUs (AMD EPYC).", "r²SCAN+rVV10 single point, 17 runs (spin-polarised): from 31 s (3 atoms, 2,592 k-points) to 12 min (54 atoms, 144 k-points) on 16 vCPUs (AMD EPYC), summing to 66 min.", "r²SCAN+rVV10 relaxation in a fixed cell, 8 runs (54 atoms, 18 k-points, spin-polarised): from 47 s (5 steps) to 11 min (17 steps) on 16 vCPUs (AMD EPYC), summing to 32 min.", "Together these used 26 vCPU-hours.", "Its runs, timed or not, include those on the perfect crystal, but not any shared ones behind its elements' energies and its competing phases."]}}